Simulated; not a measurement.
{"formula": "Ba2Pt8P", "space_group": "Amm2", "property": "relaxed structure and formation energy", "method": {"name": "r²SCAN", "program": "our DFT code", "known_error": "On alloys and other crystals with few anions or none in our tests, it missed measured formation enthalpies by 0.05 eV per atom and volumes by 1.5% on average. Its competing phases and elements may have used any of our builds. Put on one zero, their energies agreed within 0.13 meV per atom in nine of ten, but about one magnetic run in fifty ended in another state."}, "notes": ["A learned potential took the relaxation's first steps, and DFT finished it. No distortion of lower symmetry was looked for, except any that an order of spins or orbitals brings, so the crystal may be unstable against one.", "The values with spin–orbit coupling rest on a further run, with no atom moved. All the others leave it out. In our tests on six compounds, our DFT code and VASP differed by 0.01 eV per atom on average in the coupling's effect on the formation energy.", "The hull is built from a list of measured and predicted phases of these elements, in the same method. Most of those were relaxed by a learned potential and then loosely by DFT, which in a few left the potential's cell as it was.", "In our tests the cohesive energies of 22 transition metals missed by 0.4 eV per atom on average, and a compound carries its elements' errors in proportion.", "The states at the Fermi level are averaged over about 0.1 eV.", "A label such as Pt1 counts that element's sites, in the structure's order.", "The formation energy is relative to bcc Ba, fcc Pt and black P (measured enthalpies usually start from red P or else from white P, which lies higher).", "Our list of phases has no other structure of this formula, so none was compared."], "values": {"formation_energy_eV_per_atom": -0.745, "energy_above_hull_meV_per_atom": 0, "cohesive_energy_eV_per_atom": 5.55, "band_gap_eV": 0.0, "states_at_fermi_level_per_eV_per_atom": 0.38, "unenhanced_sommerfeld_coefficient_mJ_per_K2_per_mol_of_atoms": 0.9, "density_g_per_cm3": 14.5, "volume_Å3_per_atom": 19.42, "magnetic_order": "none", "formation_energy_with_spin_orbit_eV_per_atom": -0.7, "band_gap_with_spin_orbit_eV": 0.0, "states_at_fermi_level_with_spin_orbit_per_eV_per_atom": 0.4, "dimensions_of_bonding": 3, "is_polar": true, "nearest_neighbours_Å": {"Pt–P": 2.28, "Pt–Pt": 2.69, "Ba–Pt": 3.12}, "neighbours": {"Ba": "15 Pt at 3.12 to 3.59 Å and 2 P at 3.46 Å", "Pt1": "2 P at 2.40 Å (125° apart), 6 Pt (4 at 2.90 and 2 at 3.02 Å) and 4 Ba (2 at 3.50 and 2 at 3.59 Å)", "Pt2": "1 P at 2.28 Å, 4 Pt (2 at 2.89 and 2 at 3.02 Å) and 4 Ba at 3.14 Å", "Pt3": "8 Pt (4 at 2.69, 2 at 2.70 and 2 at 3.30 Å) and 3 Ba (2 at 3.12 and 1 at 3.22 Å)", "Pt4": "1 P at 2.29 Å, 7 Pt at 2.70 to 2.91 Å and 4 Ba (2 at 3.49 and 2 at 3.51 Å)", "Pt5": "8 Pt at 2.69 to 2.91 Å and 4 Ba (2 at 3.42 and 2 at 3.46 Å) [icosahedron]", "P": "5 Pt (1 at 2.28, 2 at 2.29 and 2 at 2.40 Å) and 4 Ba at 3.46 Å"}, "lowest_mixture_of_other_formulas": [{"formula": "BaPt5", "space_group": "P6/mmm", "share_of_atoms": 0.623, "formation_energy_eV_per_atom": -0.566, "structure_is_from": "the Materials Project"}, {"formula": "BaPt2P", "space_group": "I4_1/amd", "share_of_atoms": 0.26, "formation_energy_eV_per_atom": -1.05, "structure_is_from": "Alexandria"}, {"formula": "BaPt6P2", "space_group": "Pa-3", "share_of_atoms": 0.117, "formation_energy_eV_per_atom": -0.714, "structure_is_by_analogy": true}], "energy_above_that_mixture_meV_per_atom": -36}, "structure": {"cell": {"a": 4.246, "b": 18.145, "c": 5.547}, "sites": [["Ba", "4d", 0, 0.1219, 0], ["Pt", "2a", 0, 0, 0.4893], ["Pt", "2b", 0.5, 0, 0.8778], ["Pt", "4d", 0, 0.2007, 0.4997], ["Pt", "4e", 0.5, 0.1092, 0.4974], ["Pt", "4e", 0.5, 0.2491, 0.7518], ["P", "2b", 0.5, 0, 0.2889]], "relaxed_in": "r²SCAN", "before_relaxation": {"source": "a calculated one, made by putting other elements into a structure from the Materials Project or the Crystallography Open Database and relaxing it with the learned potential PET-OMat", "space_group": "Amm2", "cell": {"a": 4.261, "b": 18.362, "c": 5.591}, "sites": [["Ba", "4d", 0, 0.1219, 0], ["Pt", "2a", 0, 0, 0.4942], ["Pt", "2b", 0.5, 0, 0.8741], ["Pt", "4d", 0, 0.2008, 0.4992], ["Pt", "4e", 0.5, 0.109, 0.4973], ["Pt", "4e", 0.5, 0.2491, 0.75], ["P", "2b", 0.5, 0, 0.2864]]}}, "notes_on_the_results": {"notes": ["The relaxed crystal is itself among the listed phases, one built by analogy with a form of Ce₂Pt₈P.", "No lower state came from starting with parallel spins."]}, "run_times": {"relaxation_and_ground_state": ["The learned potential PET-MAD, first guess at the structure, which DFT may not use (11 atoms): 16 s on 4 vCPUs (AMD EPYC).", "Our DFT code, r²SCAN single point, 5 runs (11 atoms): from 17 s (168 k-points, light settings) to 47 s (432 k-points) on 4 vCPUs (AMD EPYC), summing to 2.6 min.", "Our DFT code, r²SCAN relaxation (11 atoms, 192 k-points, 6 steps): 19 s on 16 vCPUs (AMD EPYC).", "Our DFT code, r²SCAN single point with band energies (11 atoms, 240 k-points, bands at 182 k-points): 31 s on 16 vCPUs (AMD EPYC).", "Our DFT code, r²SCAN single point with density of states (11 atoms, 96 k-points, 768-point k-mesh for the density of states): 19 s on 16 vCPUs (AMD EPYC).", "Our DFT code, r²SCAN+SOC single point with density of states (11 atoms, 96 k-points, 768-point k-mesh for the density of states): 56 s on 16 vCPUs (AMD EPYC).", "Together these used 45 vCPU-minutes."]}}